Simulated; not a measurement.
{"film": "CoAl", "face": "CoAl(110)", "precursor": "CoCl2", "co_reactants": ["AlH3(N(CH3)3)"], "about": "A calculated cycle of thermal atomic layer deposition (ALD), in growth on one face of the film itself, so it says nothing of nucleation on another material. Its values are calculated, and use a measurement only where they say so. The precursor and the process may never have been tried, and volatility wasn't calculated. * marks an adsorbed species, (g) a gas and (s) a solid. Formulas show which atoms are joined, and no multiple bonds.", "caveat": "In rev-vdW-DF2's tests of this slab with Cl, CO and an adatom, a finer k-mesh than the energies' moved an energy of adsorption by up to 0.02 eV (0.8%), a wider cell (where the site was the same) by 0.006 eV (0.3%), and more held layers by 0.04 eV (1.9%), where the percentages are of those energies' mean size. The clean slab has no moment in rev-vdW-DF2, but r²SCAN+rVV10 has a magnetic state that is 41 meV an atom lower, which isn't used.", "series": ["Thermal ALD on CoAl(110) with AlH3(N(CH3)3), in which the metal's precursor changes", "Thermal ALD on CoAl(110) from CoCl2, in which the co-reactant changes", "Thermal ALD from CoCl2 and AlH3(N(CH3)3), in which the film or its face changes"], "conditions": "Single CoCl2 units are in equilibrium with larger molecules, which are taken to land as such units with no barrier.", "method": {"slab": "The slab was cut from the crystal at rev-vdW-DF2's lattice (a = 2.839 Å), and is 6.2 Å thick, with its lowest 50% of atoms held and Al and Co outermost. It's the face that NiAl and RhAl have lowest in rev-vdW-DF2, and its surface energy is 5% above that of CoAl's own lowest, (210), at the middle of the film's range of chemical potentials.", "dft": "Plane-wave PAW DFT in our DFT code. Each adsorbed fragment and each step was calculated alone on a slab about 11 to 14 Å wide. Learned potentials proposed poses and paths, and rev-vdW-DF2 gave the structures and the adsorbates' harmonic vibrations. r²SCAN+rVV10, optB88-vdW and RPBE are single points on those. optB88-vdW is close kin to rev-vdW-DF2, so their agreement shows little. RPBE has no dispersion, and can leave a molecule unbound on those structures, which acts as a false barrier to its landing, so its kinetics means little for bulky precursors. r²SCAN+rVV10 would make this slab a magnet, so for states with a moment it ran without spin, and rev-vdW-DF2's change with spin was added. ", "network": "The steps were listed by rule: the loss of each ligand, the scissions of small fragments, chosen transfers of H and of ligands, and the ways to volatile products. A step outside that list may be faster. A metal complex or silane that any of our cycles doses is taken only in the pose in which it lands, even where a step makes it on the face. Some have a form that is lower by 0.2 to about 2 eV, so such a step can be far too slow. A larger ligand breaks down only by the one or two routes that a rough search with the learned potential PET-MAD found easiest, and takes H in one order. That choice matters: for one Ru precursor, adding other cycles' carbon fragments cut the growth 7 to 600 times, and the precursor's own deposition thousands of times. The co-reactant by itself runs on all this cycle's steps, which depend on the precursor's ligands, so its own deposit, and whether growth counts as self-limited, can differ greatly between cycles on one face.", "rates": "Harmonic transition-state theory, on the adsorbates' own modes less a saddle's lowest, with those under 50 cm⁻¹ raised to that, and ideal gases with their full entropy. There's no tunnelling, and equivalent paths count once. Diffusion and a molecule's landing in its adsorbed state are assumed to have no barrier. An atom joins or leaves a solid, with no barrier, as a bare adatom. On a flat face a lone one usually lies well above the solid, so the last ligand may leave more easily at a real step or island. A metal atom can also do so with one of the face's O, as at a kink, and in a further run with one halogen. Either can give etching, which may or may not be real. Where DFT's layers of a compound film's own elements, or of Al or Zn, gather into islands, atoms also pass straight between those and the solids, which can speed etching as well as growth, though a step's values are a lone adatom's. Other atoms first have to leave theirs.", "simulation": "Our own mean-field rate equations, with 15 sites a nm² and nothing fitted to measurements, ran from the clean face for up to 100 cycles. Residues can go on building up for thousands, so even a growth that isn't marked as still changing may later fall, or stop. By-products never return, one with a metal, Si or B but no C or H leaves no faster than its vapour pressure in that functional allows (where it isn't also a reactant, and the calculated solids and 100 Pa of O2 can make it up; RPBE's is often many powers of ten above the others', and can give false etching), and the face keeps its structure. In a cycle, residues stay on top and block the face, and a solid that their chemical potentials favour is only noted. The precursor was also run by itself, on the steps that all its cycles on this face share, and once more with its metal's carbides, nitrides, oxides and phosphides free to grow and one atomic layer of the film within reach. Any carbon of its own can also become graphite, with no barrier, in a third such run, and in no other. In those three its own O, and its N except on a nitride, are crowded as its other fragments are. No other solid has a surface of its own, so the model can miss the growth of an oxide that ends a real window. The cycles ended sooner only where they repeated exactly, or were very slow to integrate. Any others are marked as still changing if their deposit varied by over 5% plus 0.005 atoms a nm² in the last 30, unless they swing. A swing's mean can depend on the time steps. The metal and each calculated compound of the film's two elements can grow, with no barrier to nucleation or to mixing, though a bare metal atom reaches a compound only through its pure solid, and one atomic layer of the earlier film can react in each cycle, or in the whole of a reactant's run by itself. Many windows rest on that depth. Bare foreign adatoms that are under 1e-20 a site name no solid, unless the face also holds islands of them, or bare carbon chains.", "crowding": "A fragment's binding weakens as in DFT's layers of it, or of one with the same two or more atoms other than H, and steeply beyond the densest, which a small cell can make too sharp for a large ligand. Any other, and NH3, is raised by the layer's spreading pressure times its van der Waals footprint, and if it's volatile by at most its binding. Any attraction in DFT's layers is left out, unless single atoms gather into islands. A gas with a calculated vapour pressure counts as volatile above 1e-4 Pa, a sharp switch that can itself start or stop the growth. Only this cycle's own layers lend their curves, so another cycle on this face may crowd the same fragment differently. A molecule that may lie on top of the layer takes almost no room, so one that evaporates slowly can pile up past a layer. A metal complex's saddle is raised as its reactants are, and any other by the mean of its two sides. There are no hydrogen bonds between unlike species, so NH3 and H2O are hindered too much. In 5678 of our rev-vdW-DF2 calculations of a fragment or a saddle in a layer of another, made after this rule was chosen, the mean rise was 0.52 eV, and 0.80 eV by this rule, whose mean error was 0.50 eV (77% of the rises' mean size). 40% of those layers were of O, CO, Cl or F, and 75% on pure metals. A full layer can jam, since a step's products need their whole size in it, which can give a false lack of growth. Growth can be very sensitive to those sizes: making one residue 7% smaller cut one cycle's a hundredfold, and giving fragments that differ only in H their own sizes, in place of one, moved some onsets by over 200 K, in several functionals alike. The model also assumes that H crowds only H, that bare metal atoms crowd only each other, that a co-reactant's own O, N, halogen, Si, B, Al or Zn species crowd only each other (but for O beside a halide or oxide precursor), and that all the rest crowd each other. In DFT's layers those groups do crowd each other. The assumption stands in for a real layer's defects and for reactions on top of it, so the groups' amounts can add up to more than a real face holds. One further run has a single group. Where a layer was calculated in two cells, and its lone fragment binds more strongly in the wider one than in the narrower, that gain is left out, as is any smaller repulsion. Once off its Al, the alane's amine is crowded with the precursor's residues, on its own layer's curve, but is raised by at most its binding."}, "checks_against_measurements": ["This model missed our pass mark against published processes (70% of each outcome right, and temperatures within 50 K, better than guessing their median and 75% in order). So did an earlier version, whose cases guided its changes. It ran at its own doses, on flat faces, and is fitted to no case, but wasn't built blind to any. Growth counted, self-limited or not, at any temperature that the paper tried, unless one foreign solid stayed favoured. The figures are rev-vdW-DF2's. Its new cases are too few for a pass. Of 6 processes that grew the metal, it grew it in 3, but all of those are just old cases with one more dose. In 6 that grew an oxide or a nitride, it grew no metal, but nothing else either. For 7 precursors, its temperatures of decomposition were a mean 219 K from the published ones (42% of the absolute temperature; +162 K with its sign), or 120 K (23%; +40 K) if their carbon can become graphite, against 85 K for guessing their median. Many of the published ones are only upper bounds, and one is disputed. On the old cases, which are no test of the changes, it grew the metal in 19 of the 24 that did (RPBE in 4, and rev-vdW-DF2 in 2 if every adsorbate crowds every other), and wrongly in 3 of the 11 that didn't. It was off by 78 K (16%; +58 K) in 18 lowest reported temperatures of growth, against 47 K for guessing, and by 267 K (50%; +255 K) in 8 of decomposition, or 126 K (24%; +37 K) with graphite, against 86 K. Temperatures outside 50 to 650 °C count as those ends, and without graphite 9 of the 15 precursors didn't decompose below 650 °C. Most of the processes that grew the metal burn the ligands of Ru, Rh or Ir, and none confirms the model's growth from a chloride, or of a silicide or an aluminide.", "Against the tabulated enthalpies of 26 whole reactions of 12 precursors (halides, carbonyls and RuO₄), for each molecule of precursor, the mean absolute error was 1.57 eV (47% of the mean size) in rev-vdW-DF2, 1.59 (47%) in r²SCAN+rVV10, 1.94 (57%) in optB88-vdW and 1.76 (52%) in RPBE. Every one was too far uphill in every method, so the methods' spread doesn't show this error. VASP repeated three of them in all but RPBE, and was a further 0.05 to 0.36 eV uphill (2% to 13% of the error). In rev-vdW-DF2, 93 differences between them of over 0.3 eV (5.1 on average) were 15% off, and 95% had the right sign. So rev-vdW-DF2 missed our pass mark (0.5 eV and 15%). For 3 that burn two precursors' ligands, the mean absolute error was 5.53 eV (8.9% of the mean size) in rev-vdW-DF2, 4.46 (7.1%) in r²SCAN+rVV10, 5.67 (9.1%) in optB88-vdW and 4.88 (7.8%) in RPBE. So rev-vdW-DF2 missed our pass mark (the same).", "Against 15 barriers of small molecules on Ru, Rh, Ir and NiAl, derived from measurements (three are those of functionals that match molecular beams, one of them RPBE), the mean absolute error was 0.41 eV (46% of the mean size) in rev-vdW-DF2, 0.50 (55%) in r²SCAN+rVV10, 0.35 (39%) in optB88-vdW and 0.16 (18%) in RPBE. On average rev-vdW-DF2 put the 7 from the gas 0.56 eV (77%) too low, the 5 splittings on the surface 0.29 eV (31%) too low and the 3 recombinations 0.28 eV (22%) too high. In rev-vdW-DF2, 29 differences between them of over 0.2 eV (0.87 on average) were 58% off, and 86% had the right sign. So rev-vdW-DF2 missed our pass mark (0.2 eV and 25%, with differences under 50% off and 85% right in sign). RPBE met it. Trends between faces are barely tested. No measured case had a halogen, a precursor or a large ligand, or was on Mo or a silicide.", "Against 9 binding energies of H, O and small molecules on Ru, Rh and Ir, derived from measurements, the mean absolute error was 0.33 eV (29% of the mean size) in rev-vdW-DF2, 0.49 (43%) in r²SCAN+rVV10, 0.33 (29%) in optB88-vdW and 0.29 (25%) in RPBE. In rev-vdW-DF2, all of them were too strong. RPBE's error is mostly that of NH₃ and two alkanes, which it binds too weakly or not at all. So rev-vdW-DF2 missed our pass mark (0.2 eV and 25%, with differences under 50% off and 85% right in sign). Trends between faces are barely tested. No measured case had a halogen, a precursor or a large ligand, or was on Mo or a compound."], "this_network": {"fragments": 68, "steps": {"with a saddle": 100, "with no saddle on their lowest proposed path": 3, "with an estimated top": 3, "dropped, since a fragment of theirs falls apart by itself": 1}, "layers": 16}, "how_steps_are_given": "Each functional's list is the reaction energy and the barrier (electronic, in eV), and log10 of the rate constant per second at 200, 300 and 400 °C. All are for the bare face, and count from reactants that lie apart, so crowding changes them. A rate is the constant times each reactant's coverage, and a landing's is for one site at its dose's pressure. The bonds and the prefactor are rev-vdW-DF2's, and the prefactor goes with the electronic barrier at 300 °C. The lists of fastest steps rank only scissions, chosen transfers and desorption, and not additions or most other reverse steps, which may be faster.", "cycle": {"simulation": "rev-vdW-DF2's at 50 °C", "outcome": "growth, off the film's composition; the co-reactant by itself, from the clean face, goes on depositing its own metal", "its last cycle's balance for each Co atom, to two figures, without traces but with side reactions, which an endless supply of gas can make huge": "0.7 AlH3(N(CH3)3)(g) + 0.5 [CoCl2]2(g) → 0.99 Co(s) + 0.61 AlCl3(g) + 0.079 AlHCl2(g) + 0.7 N(CH3)3(g) + H2(g)", "route": "One closed route along that cycle's net flows, for one unit of Co. Others run beside it, so its net reaction needn't be the balance.", "net": {"reaction": "2/3 AlH3(N(CH3)3)(g) + 1/2 [CoCl2]2(g) → Co(s) + 2/3 AlCl3(g) + 2/3 N(CH3)3(g) + H2(g)", "electronic energy, and free energy at 200, 300 and 400 °C with each gas at 1 bar, in eV": {"rev-vdW-DF2": [-2.71, -3.28, -3.39, -3.5], "r²SCAN+rVV10": [-2.26, -2.83, -2.94, -3.05], "optB88-vdW": [-2.58, -3.15, -3.26, -3.37], "RPBE": [-2.47, -3.04, -3.15, -3.26]}, "agreement": "The functionals agree on the sign at 300 °C, where they differ by up to 0.45 eV, or 14% of its mean size.", "by_other_methods": {"about": "Enthalpy at 298 K, partly from measurement. The gases and the solid's free atoms are in each method, in Gaussians, with rev-vdW-DF2's vibrations. The atoms condense by their elements' measured enthalpies of sublimation (CRC Handbook, 2000), and a compound forms from its elements in rev-vdW-DF2. It has no spin–orbit coupling, whose lowering of a heavy atom would put deposition further downhill. No rate or simulation uses it. Against the tabulated enthalpies of 12 reductions of gaseous halides and oxides by H₂, the mean absolute error was 0.46 eV (20% of the mean size) in ωB97M-V, 0.55 (23%) in ωB97M(2) and 0.35 (15%) in CCSD(T). So ωB97M-V missed our pass mark (0.5 eV and 15%). On the 26 reactions by which the slabs' methods were checked, the mean absolute error was 0.72 eV (21% of the mean size) in ωB97M-V, 0.85 (25%) in ωB97M(2) and 0.32 (9.4%) in CCSD(T). On the 3 that burn ligands, the mean absolute error was 1.68 eV (2.7% of the mean size) in ωB97M-V, 1.68 (2.7%) in ωB97M(2) and 0.32 (2.1%) in CCSD(T) (on the 1 that gave a value). No scored case had Rh or Ir. The double hybrid ωB97M(2) can break down on Ni and Co complexes: it gives 4.0 eV for Ni(CO)4 → Ni + 4 CO, over twice CCSD(T)'s 1.9. No scored case had Co.", "enthalpy_at_25_°C_eV": {"ωB97M-V": -2.27, "ωB97M(2)": -2.12}}}, "doses": [{"dose": "CoCl2", "sum": "1/2 [CoCl2]2(g) + 2/3 AlH2Cl* → Co(s) + 2/3 AlCl3(g) + 2/3 H2(g) + 2/3 Cl*", "steps": [{"step": "[CoCl2]2(g) → 2 CoCl2*", "times": "1/2", "rev-vdW-DF2": [-4.54, 0.0, 3.7, 3.6, 3.3], "r²SCAN+rVV10": [-3.42, 0.0, 3.7, 3.5, 2.7], "optB88-vdW": [-4.41, 0.0, 3.7, 3.6, 3.1], "RPBE": [-2.47, 0.0, 3.1, 1.4, 0.1]}, {"step": "AlH2Cl* → AlHCl* + H*", "times": "2/3", "rev-vdW-DF2": [-0.2, 0.0, 13.0, 13.1, 13.1], "r²SCAN+rVV10": [-0.18, 0.01, 13.0, 13.1, 13.1], "optB88-vdW": [-0.19, 0.01, 13.0, 13.1, 13.1], "RPBE": [-0.19, 0.0, 13.0, 13.1, 13.1], "bonds_at_the_saddle": "Al–H 2.18 Å", "log10_prefactor": 13.1}, {"step": "CoCl2* → CoCl* + Cl*", "note": "Its lowest proposed path had no saddle. Any further barrier is the height of a pose on that path over the lowest one.", "rev-vdW-DF2": [-0.54, 0.06, 13.0, 13.1, 13.1], "r²SCAN+rVV10": [11.3, 11.8, 12.2], "optB88-vdW": [-0.54, 0.02, 13.0, 13.1, 13.1], "RPBE": [-0.81, 0.0, 13.0, 13.1, 13.1], "log10_prefactor": 13.6}, {"step": "CoCl* → Co* + Cl*", "rev-vdW-DF2": [-0.03, 0.44, 7.5, 8.4, 8.9], "r²SCAN+rVV10": [-0.05, 0.41, 7.9, 8.6, 9.2], "optB88-vdW": [0.03, 0.47, 7.2, 8.1, 8.7], "RPBE": [0.27, 0.76, 4.2, 5.6, 6.6], "bonds_at_the_saddle": "Co–Cl 2.59 Å", "log10_prefactor": 12.2}, {"step": "AlHCl* + Cl* → AlHCl2*", "times": "2/3", "rev-vdW-DF2": [0.3, 0.44, 8.0, 8.9, 9.4], "r²SCAN+rVV10": [0.49, 0.52, 7.1, 8.1, 8.8], "optB88-vdW": [0.21, 0.37, 8.7, 9.4, 9.9], "RPBE": [0.37, 8.8, 9.5, 9.9], "bonds_at_the_saddle": "Al–Cl 2.55 Å", "log10_prefactor": 12.7}, {"step": "AlHCl2* → AlCl2* + H*", "times": "2/3", "rev-vdW-DF2": [-0.14, 0.02, 13.0, 13.1, 13.1], "r²SCAN+rVV10": [-0.23, 0.04, 13.0, 13.1, 13.1], "optB88-vdW": [-0.09, 0.04, 13.0, 13.1, 13.1], "RPBE": [-0.1, 0.02, 13.0, 13.1, 13.1], "bonds_at_the_saddle": "Al–H 2.33 Å", "log10_prefactor": 13.3}, {"step": "AlCl2* + Cl* → AlCl3*, with no saddle by assumption", "times": "2/3", "note": "Many starts of AlCl3* fell apart as they relaxed on the learned potential PET-MAD, so the simulation lets it split and rejoin with no saddle, beside any path that has one. DFT didn't test that.", "reaction_energy_eV": {"rev-vdW-DF2": 0.4, "r²SCAN+rVV10": 0.63, "optB88-vdW": 0.3, "RPBE": 0.29}}, {"step": "AlCl3* → AlCl3(g)", "times": "2/3", "rev-vdW-DF2": [1.95, 1.95, -3.9, -0.4, 2.0], "r²SCAN+rVV10": [2.07, 2.07, -5.1, -1.5, 1.1], "optB88-vdW": [1.96, 1.96, -4.0, -0.5, 1.9], "RPBE": [0.97, 0.97, 6.6, 8.2, 9.3], "log10_prefactor": 16.7}, {"step": "2 H* → H2*, with no saddle by assumption", "times": "2/3", "note": "Many starts of H2* fell apart as they relaxed on the learned potential PET-MAD, so the simulation lets it split and rejoin with no saddle, beside any path that has one. DFT didn't test that.", "reaction_energy_eV": {"rev-vdW-DF2": 1.43, "r²SCAN+rVV10": 1.67, "optB88-vdW": 1.3, "RPBE": 1.2}}, {"step": "H2* → H2(g)", "times": "2/3", "rev-vdW-DF2": [0.04, 0.04, 11.6, 11.5, 11.4], "r²SCAN+rVV10": [0.04, 0.04, 11.7, 11.6, 11.5], "optB88-vdW": [0.05, 0.05, 11.5, 11.4, 11.3], "RPBE": [0.0, 0.0, 12.1, 11.9, 11.8], "log10_prefactor": 11.9}, {"step": "Co* → Co(s)", "note": "r²SCAN+rVV10's energy is left out, since the adatom's borrowed change with spin wouldn't cancel against the solid's own. That functional's simulation still uses it.", "reaction_energy_eV": {"optB88-vdW": -0.91, "RPBE": -0.7}}]}, {"dose": "AlH3(N(CH3)3)", "sum": "2/3 AlH3(N(CH3)3)(g) + 2/3 Cl* → 2/3 AlH2Cl* + 2/3 N(CH3)3(g) + 1/3 H2(g)", "steps": [{"step": "AlH3(N(CH3)3)(g) → AlH3(N(CH3)3)*", "times": "2/3", "rev-vdW-DF2": [-3.44, 0.0, 4.9, 4.9, 4.9], "r²SCAN+rVV10": [-3.92, 0.0, 4.9, 4.9, 4.9], "optB88-vdW": [-3.29, 0.0, 4.9, 4.9, 4.9], "RPBE": [-2.48, 0.0, 4.9, 4.9, 4.9]}, {"step": "AlH3(N(CH3)3)* → AlH3* + N(CH3)3*", "times": "2/3", "rev-vdW-DF2": [0.28, 0.77, 6.4, 7.8, 8.7], "r²SCAN+rVV10": [0.37, 0.88, 5.3, 6.9, 7.9], "optB88-vdW": [0.28, 0.76, 6.5, 7.9, 8.8], "RPBE": [0.38, 0.59, 8.3, 9.4, 10.1], "bonds_at_the_saddle": "Al–N 3.66 Å", "log10_prefactor": 14.6}, {"step": "N(CH3)3* → N(CH3)3(g)", "times": "2/3", "rev-vdW-DF2": [0.93, 0.93, 7.6, 9.1, 10.2], "r²SCAN+rVV10": [0.97, 0.97, 7.2, 8.8, 9.9], "optB88-vdW": [1.02, 1.02, 6.7, 8.4, 9.5], "RPBE": [0.07, 0.07, 13.0, 13.1, 13.1], "log10_prefactor": 17.3}, {"step": "AlH3* + Cl* → AlH3Cl*", "times": "2/3", "rev-vdW-DF2": [0.18, 0.29, 9.4, 10.0, 10.4], "r²SCAN+rVV10": [0.32, 0.36, 8.7, 9.4, 9.9], "optB88-vdW": [0.09, 0.23, 10.1, 10.5, 10.8], "RPBE": [0.02, 0.22, 10.1, 10.6, 10.9], "bonds_at_the_saddle": "Al–Cl 2.61 Å", "log10_prefactor": 12.5}, {"step": "AlH3Cl* → AlH2Cl* + H*", "times": "2/3", "rev-vdW-DF2": [-0.84, 0.03, 13.0, 13.1, 13.1], "r²SCAN+rVV10": [-1.0, 0.04, 13.0, 13.0, 13.1], "optB88-vdW": [-0.73, 0.05, 12.9, 13.0, 13.0], "RPBE": [-0.93, 0.04, 13.0, 13.1, 13.1], "bonds_at_the_saddle": "Al–H 2.36 Å", "log10_prefactor": 13.4}, {"step": "2 H* → H2*, with no saddle by assumption", "times": "1/3", "values": "as above"}, {"step": "H2* → H2(g)", "times": "1/3", "values": "as above"}]}]}, "competing_reactions": {"fastest_steps_of_each_reactant_and_ligand": {"CoCl2*": [{"step": "CoCl2* → CoCl* + Cl*", "values": "as above"}, {"step": "AlH3* + CoCl2* → AlH3Cl* + CoCl*", "note": "Its top isn't a converged saddle, but is held where a learned potential's was.", "rev-vdW-DF2": [-0.36, 0.0, 12.7, 12.6, 12.6], "r²SCAN+rVV10": [10.3, 10.7, 10.9], "optB88-vdW": [-0.46, 0.0, 13.0, 13.1, 13.1], "RPBE": [-0.79, 0.0, 13.0, 13.1, 13.1], "log10_prefactor": 12.6}, {"step": "CoCl2* + AlH2* → AlH2Cl* + CoCl*", "note": "Its top is the highest of several saddles.", "rev-vdW-DF2": [-1.03, 0.04, 12.5, 12.5, 12.6], "r²SCAN+rVV10": [9.6, 10.1, 10.5], "optB88-vdW": [-1.03, 0.0, 13.0, 13.1, 13.1], "RPBE": [-1.56, 0.0, 13.0, 13.1, 13.1], "bonds_at_the_saddle": "Co–Cl 2.63 Å, Al–Cl 2.35 Å", "log10_prefactor": 12.9}, {"step": "CoCl2* → CoCl2(g)", "rev-vdW-DF2": [3.05, 3.05, -14.4, -8.9, -5.1], "r²SCAN+rVV10": [2.42, 2.42, -7.7, -3.4, -0.4], "optB88-vdW": [2.95, 2.95, -13.3, -8.0, -4.3], "RPBE": [1.76, 1.76, -0.7, 2.4, 4.6], "log10_prefactor": 17.9}], "AlH3(N(CH3)3)*": [{"step": "AlH3(N(CH3)3)* → AlH2(N(CH3)3)* + H*", "rev-vdW-DF2": [-0.15, 0.04, 13.0, 13.1, 13.1], "r²SCAN+rVV10": [-0.28, 0.05, 12.9, 13.0, 13.0], "optB88-vdW": [-0.03, 0.05, 12.9, 12.9, 13.0], "RPBE": [-0.1, 0.04, 13.0, 13.1, 13.1], "bonds_at_the_saddle": "Al–H 2.31 Å", "log10_prefactor": 13.4}, {"step": "AlH3(N(CH3)3)* → AlH3* + N(CH3)3*", "values": "as above"}, {"step": "AlH3(N(CH3)3)* → AlH3(N(CH3)3)(g)", "rev-vdW-DF2": [3.44, 3.44, -18.8, -12.6, -8.3], "r²SCAN+rVV10": [3.92, 3.92, -24.0, -16.8, -11.9], "optB88-vdW": [3.29, 3.29, -17.3, -11.3, -7.2], "RPBE": [2.48, 2.48, -8.6, -4.1, -1.1], "log10_prefactor": 17.6}], "N(CH3)3*": [{"step": "N(CH3)3* → N(CH3)3(g)", "values": "as above"}, {"step": "N(CH3)3* → CH3N(CH2)CH3* + H*", "rev-vdW-DF2": [-0.44, 0.56, 7.8, 8.6, 9.2], "r²SCAN+rVV10": [-0.64, 0.46, 8.9, 9.5, 10.0], "optB88-vdW": [-0.25, 0.69, 6.5, 7.5, 8.2], "RPBE": [-0.1, 0.8, 5.2, 6.5, 7.4], "bonds_at_the_saddle": "C–H 1.44 Å", "log10_prefactor": 13.5}]}, "the_precursor_alone": {"about": "One dose and purge of the precursor on the clean face at 400 °C, in rev-vdW-DF2's simulation.", "gases_given_off_less_taken_up_per_nm2": {"CoCl2(g)": -19, "Cl2(g)": 12, "AlCl3(g)": 7.5, "[CoCl2]2(g)": -4.4}, "left_on_each_nm2": {"Cl*": 8.8}, "doubt": "For its gases to leave at 400 °C, the model's crowding has to weaken their binding: Cl2's by at least 2.5 eV. On a real face they may stay, or react in another way.", "one_of_its_routes": "CoCl2(g) → Co(s) + Cl2(g)", "steps": [{"step": "CoCl2(g) → CoCl2*", "rev-vdW-DF2": [-3.05, 0.0, 1.3, 2.7, 3.5], "r²SCAN+rVV10": [-2.42, 0.0, 2.1, 3.2, 3.7], "optB88-vdW": [-2.95, 0.0, 1.7, 3.0, 3.6], "RPBE": [-1.76, 0.0, 3.7, 3.8, 3.8]}, {"step": "CoCl2* → CoCl* + Cl*", "values": "as above"}, {"step": "CoCl* → Co* + Cl*", "values": "as above"}, {"step": "2 Cl* → Cl2(g)", "note": "No minimum was found for Cl2*, whose pieces stand for it.", "rev-vdW-DF2": [4.8, 4.8, -34.6, -25.8, -19.7], "r²SCAN+rVV10": [5.37, 5.37, -40.6, -30.8, -23.9], "optB88-vdW": [4.77, 4.77, -34.2, -25.5, -19.4], "RPBE": [3.88, 3.88, -24.8, -17.8, -12.8], "log10_prefactor": 16.4}, {"step": "Co* → Co(s)", "values": "as above"}]}, "by_thermodynamics": {"about": "Each reactant's most favourable overall reaction by itself or with the film, whatever its rate, among the calculated solids and this network's gases, by rev-vdW-DF2's free energy at 300 °C.", "CoCl2": {"reaction": "4/3 CoAl(s) + [CoCl2]2(g) → 4/3 AlCl3(s) + 10/3 Co(s)", "electronic energy, and free energy at 200, 300 and 400 °C with each gas at 1 bar, in eV": {"rev-vdW-DF2": [-5.51, -4.16, -3.89, -3.63], "r²SCAN+rVV10": [-5.02, -3.66, -3.4, -3.13], "optB88-vdW": [-5.7, -4.35, -4.08, -3.82], "RPBE": [-3.3, -1.94, -1.68, -1.41]}, "agreement": "The functionals agree on the sign at 300 °C, where they differ by up to 2.40 eV, or 74% of its mean size."}, "AlH3(N(CH3)3)": {"reaction": "AlH3(N(CH3)3)(g) → AlN(s) + 3 CH4(g)", "electronic energy, and free energy at 200, 300 and 400 °C with each gas at 1 bar, in eV": {"rev-vdW-DF2": [-4.87, -5.97, -6.21, -6.44], "r²SCAN+rVV10": [-5.29, -6.39, -6.63, -6.86], "optB88-vdW": [-4.94, -6.04, -6.27, -6.5], "RPBE": [-4.98, -6.09, -6.32, -6.55]}, "agreement": "The functionals agree on the sign at 300 °C, where they differ by up to 0.42 eV, or 7% of its mean size."}}, "decomposition_in_the_gas": {"method": "Single points in Gaussian bases in our DFT code, on PBE0-D3(BJ) structures, for the single steps that a search with the learned potential OrbMol-v2 found likeliest. Saddles have transition-state theory's rates, and bonds that break without one a ceiling, from rejoining at every collision. Surfaces, chains and routes of several steps aren't counted, and can be far faster. Against 5 measured rates of silanes' and aluminium alkyls' eliminations at high pressure, the rates were off by a mean factor of 18.1 in ωB97M-V, 19.8 in PBE0-D3(BJ) and 86.0 in r²SCAN-D4. So ωB97M-V missed our pass mark (tenfold, with differences under 50% off and 85% right in sign). No transition metal's rate was checked, nor the slowing at low pressure. These rates aren't in the simulation.", "CoCl2": {"fastest_at_400_°C": "CoCl2 → CoCl + Cl", "doubts": ["Some of these results are doubtful; see the notes after them."], "log10 of a ceiling on the calculated channels' forward rate per second at 200, 300 and 400 °C": {"ωB97M-V": [-34.8, -26.1, -20.5], "PBE0-D3(BJ)": [-35.9, -26.8, -21.1], "r²SCAN-D4": [-36.8, -27.6, -21.7], "ωB97M(2)": [-34.3, -25.6, -20.1], "CCSD(T)": [-36.7, -27.6, -21.9]}, "notes_on_the_results": {"doubts": ["The splitting of Co2Cl4 isn't counted as decomposition. The total lacks their reactions with each other, and the oligomers' own channels."]}}, "AlH3(N(CH3)3)": {"fastest_at_400_°C": "AlH3(N(CH3)3) → AlH3 + N(CH3)3", "log10 of a ceiling on the calculated channels' forward rate per second at 200, 300 and 400 °C": {"ωB97M-V": [2.3, 4.2, 5.3], "PBE0-D3(BJ)": [2.3, 4.2, 5.3], "r²SCAN-D4": [2.0, 4.1, 5.2], "ωB97M(2)": [2.2, 4.2, 5.3], "CCSD(T)": [2.1, 4.1, 5.3]}}}}, "simulated_growth": {"about": "Simulated every 25 °C. Growth is the metal's atoms a nm² in the last cycle, and counts from 0.15. It's unlimited, as in chemical vapour deposition, if it's over 30 or if a dose of the precursor by itself still deposits over a quarter as much after 200 to 1,900 s of it, on the shared steps, which lack any traps or routes that this cycle's add. That deposit may then still be changing, by tenfold or more. What one reactant deposits otherwise is named at about that share, and etching is a net loss of the metal. Such rates assume an endless supply of gas. Self-limited growth needn't be saturated, since the cycle may clear the residues that stop a reactant by itself. A window is where growth is self-limited, the metal's share of the deposit is within 9 at.% of the film's, the precursor doesn't go on depositing with its residues, and no foreign solid is named. One is named only if it's favoured at the end of every dose (in unlimited growth, of the precursor's), among the elements and the incomplete set of compounds, nearly all binary, that were calculated. The face also has to hold over one atom a nm² of each of its foreign elements, even if only in whole ligands, so a solid may be favoured within a window too. Of several, the one that gains most for each of its atoms is named, though another may be more stable. Where the cycles swing, and no solid passes that test in all of them, one that passes it in over half of them is named. All four functionals put every checked deposition from a halide, a carbonyl or RuO4 too far uphill, by about half of its enthalpy's mean size, so a lack of growth, or etching, may be false even where they agree.", "doubt": "For this halide the functionals may err downhill. rev-vdW-DF2's enthalpy of 1/2 [CoCl2]2(g) → Co(s) + Cl2(g) at 25 °C is 0.99 eV, 40% under ωB97M-V's 1.66 (which uses the metal's measured sublimation), and optB88-vdW's is near it. So their growth, above all by the precursor alone, may be false or begin too cold. Any metal from the precursor by itself grows at this compound face's rates, though it would soon cover the face, so such growth may be false. That rate is an upper bound, and the pressure can be several powers of ten off, so any etching, onset or end of growth there is unsure. In rev-vdW-DF2 CoCl2's dose is over 10,000 times its vapour pressure at 50 to 225 °C, so it would probably just condense there. The model doesn't let it, so any growth there may be false. Such swings need the model's uniform layer, and may not be real.", "rev-vdW-DF2": {"outcomes": {"50 °C": "growth, off the film's composition; the co-reactant by itself, from the clean face, goes on depositing its own metal", "75 °C": "growth, off the film's composition, with solid C favoured; the co-reactant by itself, from the clean face, goes on depositing its own metal", "100 °C": "growth, off the film's composition, with solid C favoured; a dose converts or removes nearly all of the main solid within reach, so the amounts may depend on that assumed depth; the co-reactant by itself, from the clean face, goes on depositing its own metal", "125 °C": "unlimited growth, off the film's composition, with solid C favoured; a dose converts or removes nearly all of the main solid within reach, so the amounts may depend on that assumed depth; the co-reactant by itself, from the clean face, goes on depositing its own metal", "150 °C": "the cycles deposit an excess of the co-reactant's metal, off the film's composition, with solid AlN favoured; a dose converts or removes nearly all of the main solid within reach, so the amounts may depend on that assumed depth; the co-reactant by itself, from the clean face, goes on depositing its own metal", "175 to 650 °C": "unlimited growth, off the film's composition, with solid C favoured; a dose converts or removes nearly all of the main solid within reach, so the amounts may depend on that assumed depth; the co-reactant by itself, from the clean face, goes on depositing its own metal"}, "°C": [150, 200, 250, 300, 350, 400], "Co in a cycle": [18, 7.8, 52, 52, 52, 51, 55], "Al in a cycle": [12, 330, 36000, 260000, 1800000, 9500000, 11000000], "Co from the precursor alone": [0, 0, 0, 0.029, 0.38, 2.8, 12], "atoms from AlH3(N(CH3)3) alone, in one dose after a long exposure of the clean face": [1100000, 8800000, 83000, 350000, 2000000, 9800000, 11000000], "still_changing_in_the_last_cycle": "150 °C"}, "r²SCAN+rVV10": {"°C": [150, 200, 250, 300, 350, 400], "Co in a cycle": [11, 47, 44, 45, 49, 49], "Al in a cycle": [0.036, 3600000, 76000, 400000], "Co from the precursor alone": [0, 0, 0, 0, 0, 0, 0], "atoms from AlH3(N(CH3)3) alone, in one dose after a long exposure of the clean face": [46000, 770000, 4300000, 2900000, 17000, 81000, 410000], "still_changing_in_the_last_cycle": "150 °C", "at_50_°C_where_the_cycles_give_no_growth": {"left_on_each_nm2": {"Cl*": 8.8, "Al(N(CH3)3)*": 3.5, "H*": 3.4}, "most_limiting_step": "AlH3(N(CH3)3)* → AlH3* + N(CH3)3*, in the dose and purge of AlH3(N(CH3)3). Its barrier on the bare face is 0.88 eV. Made ten times faster both ways, it raises the growth a few cycles later from 0.00025 to 0.0021, the most of 15 tried that pile up no residue. Over the last 20 of 200 more cycles the mean growth is 0.0026 with that haste, and 0.00026 without."}}, "optB88-vdW": {"outcomes": {"50 °C": "the cycles deposit an excess of the co-reactant's metal, off the film's composition, with solid C favoured; a dose converts or removes nearly all of the main solid within reach, so the amounts may depend on that assumed depth; the co-reactant by itself, from the clean face, goes on depositing its own metal", "75 °C": "no growth of CoAl, with solid C favoured; the co-reactant by itself, from the clean face, goes on depositing its own metal", "100 °C": "growth; a dose converts or removes nearly all of the main solid within reach, so the amounts may depend on that assumed depth; the co-reactant by itself, from the clean face, goes on depositing its own metal", "125 °C": "the cycles deposit an excess of the co-reactant's metal, off the film's composition, with solid C favoured; a dose converts or removes nearly all of the main solid within reach, so the amounts may depend on that assumed depth; the co-reactant by itself, from the clean face, goes on depositing its own metal", "150 °C": "unlimited growth, off the film's composition, with solid C favoured; a dose converts or removes nearly all of the main solid within reach, so the amounts may depend on that assumed depth; the co-reactant by itself, from the clean face, goes on depositing its own metal", "175 to 200 °C": "the cycles deposit an excess of the co-reactant's metal, off the film's composition, with solid Al4C3 favoured; a dose converts or removes nearly all of the main solid within reach, so the amounts may depend on that assumed depth; the co-reactant by itself, from the clean face, goes on depositing its own metal", "225 to 650 °C": "unlimited growth, off the film's composition, with solid C favoured; a dose converts or removes nearly all of the main solid within reach, so the amounts may depend on that assumed depth; the co-reactant by itself, from the clean face, goes on depositing its own metal"}, "°C": [150, 200, 250, 300, 350, 400], "Co in a cycle": [23, 49, 3.8, 52, 52, 50], "Al in a cycle": [23, 8200000, 6600, 930000, 5200000, 11000000, 11000000], "Co from the precursor alone": [0, 0, 0, 0.0066, 0.065, 0.35, 1.1], "atoms from AlH3(N(CH3)3) alone, in one dose after a long exposure of the clean face": [1400000, 11000000, 220000, 1100000, 5800000, 11000000, 11000000], "still_changing_in_the_last_cycle": "175 °C", "where_the_layer_swings_from_cycle_to_cycle_so_that_the_last_ones'_mean_is_given": "50 and 125 °C"}, "RPBE": {"outcomes": {"50 °C": "growth; a dose converts or removes nearly all of the main solid within reach, so the amounts may depend on that assumed depth; the co-reactant by itself, from the clean face, goes on depositing its own metal", "75 °C": "growth, off the film's composition; a dose converts or removes nearly all of the main solid within reach, so the amounts may depend on that assumed depth; the co-reactant by itself, from the clean face, goes on depositing its own metal", "100 °C": "growth; a dose converts or removes nearly all of the main solid within reach, so the amounts may depend on that assumed depth; the co-reactant by itself, from the clean face, goes on depositing its own metal", "125 to 500 °C": "unlimited growth, off the film's composition; a dose converts or removes nearly all of the main solid within reach, so the amounts may depend on that assumed depth; the co-reactant by itself, from the clean face, goes on depositing its own metal", "525 to 650 °C": "unlimited growth, off the film's composition, with solid C favoured; a dose converts or removes nearly all of the main solid within reach, so the amounts may depend on that assumed depth; the co-reactant by itself, from the clean face, goes on depositing its own metal"}, "°C": [150, 200, 250, 300, 350, 400], "Co in a cycle": [28, 49, 51, 49, 45, 45], "Al in a cycle": [26, 1200, 29000, 310000, 2100000, 10000000, 11000000], "Co from the precursor alone": [-0.088, 0, 0, 0, 0, 0, 0], "atoms from AlH3(N(CH3)3) alone, in one dose after a long exposure of the clean face": [73, 1900, 31000, 310000, 2100000, 10000000, 11000000], "where_the_layer_swings_from_cycle_to_cycle_so_that_the_last_ones'_mean_is_given": "100 °C"}, "rev-vdW-DF2, if every adsorbate crowds every other": {"50 °C": "the cycles deposit an excess of the co-reactant's metal; the co-reactant by itself, from the clean face, goes on depositing its own metal", "75 °C": "the cycles deposit an excess of the co-reactant's metal, off the film's composition; the co-reactant by itself, from the clean face, goes on depositing its own metal", "100 to 200 °C": "the cycles deposit an excess of the co-reactant's metal, off the film's composition; a dose converts or removes nearly all of the main solid within reach, so the amounts may depend on that assumed depth; the co-reactant by itself, from the clean face, goes on depositing its own metal", "225 °C": "the cycles deposit an excess of the co-reactant's metal, off the film's composition; the co-reactant by itself, from the clean face, goes on depositing its own metal", "250 °C": "the cycles deposit an excess of the co-reactant's metal, off the film's composition; a dose converts or removes nearly all of the main solid within reach, so the amounts may depend on that assumed depth; the co-reactant by itself, from the clean face, goes on depositing its own metal", "275 °C": "unlimited growth, off the film's composition, with solid CoCl2 favoured; a dose converts or removes nearly all of the main solid within reach, so the amounts may depend on that assumed depth; the co-reactant by itself, from the clean face, goes on depositing its own metal", "300 to 650 °C": "unlimited growth, off the film's composition; a dose converts or removes nearly all of the main solid within reach, so the amounts may depend on that assumed depth; the co-reactant by itself, from the clean face, goes on depositing its own metal"}, "rev-vdW-DF2, if a metal atom can join or leave the film with one halogen, as at a kink": {"50 °C": "growth, off the film's composition; the co-reactant by itself, from the clean face, goes on depositing its own metal", "75 °C": "growth, off the film's composition, with solid C favoured; the co-reactant by itself, from the clean face, goes on depositing its own metal", "100 °C": "growth, off the film's composition, with solid C favoured; a dose converts or removes nearly all of the main solid within reach, so the amounts may depend on that assumed depth; the co-reactant by itself, from the clean face, goes on depositing its own metal", "125 to 650 °C": "unlimited growth, off the film's composition, with solid C favoured; a dose converts or removes nearly all of the main solid within reach, so the amounts may depend on that assumed depth; the co-reactant by itself, from the clean face, goes on depositing its own metal"}}, "one_simulated_cycle": {"about": "Cycle 56 of rev-vdW-DF2's simulation at 50 °C, on each nm². Only the largest amounts are given.", "doses": [{"dose": "CoCl2", "gases_given_off_less_taken_up": {"H2(g)": 6.4, "AlCl3(g)": 5.8, "[CoCl2]2(g)": -5.5}, "left_after_its_purge": {"H*": 8.8, "Cl*": 8.4, "AlCl3*": 3.1, "CH3N(C)CH3*": 0.1}, "change_in_solids": {"Co(s)": 11, "CoAl(s)": -0.09}}, {"dose": "AlH3(N(CH3)3)", "gases_given_off_less_taken_up": {"AlH3(N(CH3)3)(g)": -7.7, "N(CH3)3(g)": 7.7, "H2(g)": 4.8, "AlCl3(g)": 0.97, "AlHCl2(g)": 0.87}, "left_after_its_purge": {"H*": 8.8, "AlH2Cl*": 5.0, "Cl*": 4.4, "AlHCl*": 2.7, "AlCl*": 1.2, "CH3N(C)CH3*": 0.1}, "change_in_solids": {"CoAl(s)": 0.16, "Co(s)": -0.16}}]}, "simulated_window_up_to_400_°C": {"rev-vdW-DF2": "none", "r²SCAN+rVV10": "none", "optB88-vdW": "none", "RPBE": "none", "agreement": "No functional has one.", "rev-vdW-DF2, if every adsorbate crowds every other": "none", "rev-vdW-DF2, if a metal atom can join or leave the film with one halogen, as at a kink": "none"}}